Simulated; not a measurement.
{"formula": "InVF2", "space_group": "R-3m", "property": "magnetic moments under pressure", "method": {"name": "r²SCAN+U+rVV10 (U = 1 eV on V), from cells of slightly less and more volume with the shape and atoms relaxed, at 0 K", "program": "dft", "known_error": "In our tests of r²SCAN on three strongly magnetic metals, the net moment's fall with pressure was within 12% of the measured one in two of them, but three times too small in YFe₂, and in 29 crystals whose d ln m/d ln V was 1 or more, another meta-GGA found no magnetic order in half, and typically differed by a factor of two in the rest."}, "notes": ["The remaining notes are on the crystal's structure and ground state.", "r²SCAN+U+rVV10 can choose the wrong magnetic order, or give one to a crystal that really has none."], "caution": "Some of these results are doubtful; see the notes after them.", "structure": {"cell": {"a": 3.198, "c": 24.943}, "sites": [["In", "3a", 0, 0, 0], ["V", "3b", 0, 0, 0.5], ["F", "6c", 0, 0, 0.1276]], "relaxed_in": "r²SCAN+U+rVV10 (U = 1 eV on V)", "starting_structure": "a calculated one from the Alexandria database"}, "values": {"log_moment_slope_with_log_volume": null, "hydrostatic_bulk_modulus_GPa": null}, "ground_state": {"method": "r²SCAN+U+rVV10", "program": "dft", "energy_above_hull_meV_per_atom": 211, "magnetic_order": "antiferromagnetic"}, "notes_on_the_results": {"notes": ["Under pressure the cell's shape doesn't follow smoothly, so the numbers that follow may be far off, and don't count as results. With 2% less and more volume (steps of 0.02 in ln V), and the shape and atoms relaxed, in the same magnetic order, the pressure changes by +0.45 and −0.37 GPa, which is a bulk modulus of 20.7 GPa. Each 1% of volume changes a by 0.07% and c by 0.85%. The integral of the spin density's size, which is 0.74 μB per atom, changes by −0.04% when squeezed and by +0.04% when stretched, so d ln m/d ln V is 0.02.", "Its elastic constants didn't settle whether the structure is mechanically stable, and these results are for it with its symmetry kept.", "The remaining notes are on the crystal's structure and ground state.", "The crystal's strongest bonds, judged by their lengths, formed layers before its relaxation, and now form a three-dimensional network.", "In its magnetic order, a distortion strains the crystal by up to 1.1%, which is averaged out in the structure that is given.", "The crystal comes out as a metal with its U, which suits insulators: a U favours moments, and an order of charges or orbitals that would open a gap can be missed."]}, "run_times": {"this_property": ["r²SCAN+U+rVV10 relaxation in a fixed cell, 9 runs (8 atoms, 630 k-points, spin-polarised): from 14 s (1 step) to 35 s (3 steps) on 16 vCPUs (AMD EPYC), summing to 3.6 min."]}}